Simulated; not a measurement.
{"formula": "UO2Cl2", "space_group": "Pnma", "property": "refractive index and optical absorption", "method": {"name": "r²SCAN by independent particles, moved to HSE06's gap, without excitons, local fields, phonons or spin–orbit coupling", "program": "dft", "known_error": "In our tests on 54 crystals with direct gaps over 1.2 eV, it missed the refractive index measured below the gap by 3% on average, while Abbe numbers were about a quarter too high, and absorption near the edge was often only half the measured."}, "notes": ["The onsets share the error of HSE06's gap.", "The remaining notes are on the crystal's structure and ground state.", "Where empty 5f levels set the gap, that in r²SCAN can be far narrower than a hybrid functional's, and we haven't tested it against measurement.", "With spin–orbit coupling a gap in r²SCAN is usually too narrow, so it needn't be nearer the real one than the gap without."], "caution": "Some of these results are doubtful; see the notes after them.", "values": {"refractive_index_at_long_wavelengths": 1.98, "electronic_permittivity": 3.9, "refractive_index_at_589_nm": 2.07, "refractive_index_at_589_nm_by_polarisation": {"along a": 1.97, "along b": 2.23, "along c": 1.98}, "birefringence_at_long_wavelengths": 0.175, "birefringence_at_589_nm": 0.262, "abbe_number": 12, "onset_of_direct_absorption_at_1_per_μm_eV": 3.48, "onset_above_band_gap_eV": 0.05, "onset_of_direct_absorption_at_10_per_μm_eV": 3.56, "direct_absorption_at_589_nm_per_μm": 0, "efficiency_of_an_ideal_solar_cell_0.5_μm_thick_by_direct_absorption_percent": 1.4}, "structure": {"cell": {"a": 5.792, "b": 8.471, "c": 8.79}, "sites": [["U", "4c", 0.0665, 0.25, 0.0699], ["O", "4c", 0.2999, 0.25, 0.9449], ["O", "4c", 0.3334, 0.25, 0.2908], ["Cl", "8d", 0.1824, 0.558, 0.1256]], "relaxed_in": "r²SCAN", "starting_structure": "a measured one from the Crystallography Open Database"}, "ground_state": {"method": "r²SCAN", "program": "dft", "energy_above_hull_meV_per_atom": 0, "magnetic_order": "none"}, "notes_on_the_results": {"notes": ["Every transition is moved up by 1.30 eV, which makes the least direct gap 3.43 eV, as in HSE06. That is also its band gap.", "The transition across r²SCAN's least direct gap, at Γ, is forbidden or nearly so: its Kane energy 2|p|²/m is under 0.01 eV. No transition at that point up to 3.0 eV higher has a mean Kane energy of 1 eV.", "Some polarisation reaches 1 per μm at 3.47 eV, and at 3.59 eV all of them do, a spread of 0.13 eV. By axis, it is first reached at 3.59 eV along a, 3.47 eV along b and 3.50 eV along c.", "Up to 10 eV, the mean ε₂, smoothed, has peaks of 6.0 at 3.9 eV, 1.6 at 6.0 eV, 1.5 at 7.5 eV and 4.2 at 9.0 eV.", "With an empty 5f shell, the real absorption can begin far under HSE06's gap. UO₃'s begins about 1 eV under it (Wei et al., Chem. Sci. 16, 6744, 2025), and uranyl salts absorb from 2.5 eV (Skrodzki et al., Sci. Rep. 8, 11629, 2018), though our HSE06 gives UO₂F₂ a gap of 5.0 eV. If p, d or f levels of uranium form a band edge, spin–orbit coupling mixes them, which can brighten a weak or forbidden transition, though not one that parity forbids, and can shrink the spread between polarisations. r²SCAN misplaces the f levels of uranium, so the transitions from or to them are unreliable.", "Spin–orbit coupling, which is left out, narrows the least direct gap by 0.33 eV, and may move the onsets by as much. A solar cell's efficiency could be far from this one.", "A uranyl group also absorbs light from about 2.5 eV (Skrodzki et al., 2018, Sci. Rep. 8, 11629), by an excitation within the group, which a band gap leaves out."]}, "run_times": {"this_property": ["HSE06 single point with band energies (20 atoms, 36 k-points, bands at 8 k-points): 3.8 min on 16 vCPUs (AMD EPYC).", "r²SCAN single point with independent-particle optics, 2 runs (20 atoms, 54 k-points): 51 s (1 k-point for the optics, 81 empty bands) and 14 min (130 empty bands) on 4 vCPUs (AMD EPYC).", "Together these used 2.0 vCPU-hours."]}}